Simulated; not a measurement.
{"formula": "Mn2V2O7", "space_group": "C2/m", "property": "orbital make-up of the electronic states", "method": {"name": "r²SCAN+U (U = 1.7 eV on Mn and 1 eV on V), with Löwdin's projections of the states", "program": "our DFT code", "known_error": "In our tests on eleven compounds of Cr to Ni, VASP's U, which acts on other orbitals than our DFT code's, gave the d states 1 to 9 points more of the valence edge, in one made the lowest empty state another band's, and moved the d states' centre up by up to 0.4 eV and the anion's p down by up to 0.6 in the five where those were compared, while another choice of orbitals often changes a share by 10 to 60% of itself."}, "notes": ["Our DFT code projects the states on free atoms' orbitals, made orthogonal by Löwdin's method, and our own script averages over energy, so counts and shares are approximate.", "A shell's centre is the mean energy of the middle 80% of its filled states, over all its element's atoms, and its marks are the means around their 10% and 90% points. Its count includes its share of the bonds, so a formally empty shell has one too.", "What a shell has below the lowest energy that is counted, as in the 2s bands of N, O and F, is left out, so its count can be short.", "Energies are from the valence-band top, and states are counted down to −12 eV. A shell may have gaps between its marks, so its centre is a mean and needn't be a level. Weight in a distant band can pull a mark far out, and the centre too.", "The U lowers the filled states of the shell that it acts on and raises the empty ones, so these figures depend on its size.", "The shares of the highest filled and the lowest empty state are means over any states that are degenerate with them. Those within 0.3 eV can differ, since a flatter band nearby can outweigh that state.", "The rest of the states lies in shells that aren't named, such as most elements' outer s, or in no orbital, as between the atoms. Most metals' empty p shells aren't projected on, so their neighbours' counts and shares take in part of that weight.", "The remaining notes are on the crystal's structure and ground state.", "In our tests on oxides of divalent Mn or Ni, the gap in r²SCAN with a U was mostly too narrow, by up to 1.8 eV.", "r²SCAN+U can choose the wrong magnetic order, or give one to a crystal that really has none."], "values": {"filled_shells": {"Mn 3d": {"electrons_per_atom": 5.1, "centre_eV": -2.63, "lower_mark_eV": -5.2, "upper_mark_eV": -0.7}, "V 3d": {"electrons_per_atom": 2.9, "centre_eV": -4.75, "lower_mark_eV": -6.1, "upper_mark_eV": -2.0}, "O 2p": {"electrons_per_atom": 4.9, "centre_eV": -3.91, "lower_mark_eV": -5.8, "upper_mark_eV": -1.8}}, "shares_within_0.3_eV_of_the_valence_band_top_percent": {"O 2p": 46, "Mn 3d": 45, "V 3d": 7, "the rest": 3}, "shares_within_0.3_eV_of_the_conduction_band_bottom_percent": {"V 3d": 70, "O 2p": 22, "Mn 3d": 2, "the rest": 6}, "shares_of_the_highest_filled_state_percent": {"O 2p": 52, "Mn 3d": 43, "V 3d": 3, "the rest": 2}, "shares_of_the_lowest_empty_state_percent": {"V 3d": 77, "O 2p": 14, "the rest": 8}, "other_spins_edge_below_the_valence_band_top_eV": 1.8, "other_spins_edge_above_the_conduction_band_bottom_eV": 0.34, "top_and_bottom_have_opposite_spins": false}, "structure": {"cell": {"a": 6.584, "b": 8.742, "c": 4.983, "beta": 102.82}, "sites": [["Mn", "4g", 0, 0.311, 0], ["V", "4i", 0.2394, 0, 0.4013], ["O", "2c", 0, 0, 0.5], ["O", "4i", 0.4134, 0, 0.7189], ["O", "8j", 0.2324, 0.1624, 0.21]], "relaxed_in": "r²SCAN+U (U = 1.7 eV on Mn and 1 eV on V)", "starting_structure": "a measured one from the Crystallography Open Database"}, "ground_state": {"method": "r²SCAN+U", "program": "our DFT code", "energy_above_hull_meV_per_atom": 0, "magnetic_order": "ferromagnetic"}, "run_times": {"this_property": ["Our DFT code, r²SCAN+U single point with density of states (11 atoms, 5×5×5 k-mesh, 1,452-point k-mesh for the density of states, spin-polarised): 21 s on 16 vCPUs (AMD EPYC)."]}}